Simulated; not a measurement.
{"formula": "LiSrPd", "space_group": "P4/nmm", "property": "orbital make-up of the electronic states", "method": {"name": "r²SCAN, with Löwdin's projections of the states", "program": "our DFT code", "known_error": "In our tests on 61 crystals, our DFT code and VASP agreed within 0.05 eV on a centre and 1 point on a share nine times in ten, but another choice of orbitals often changes a share by 10 to 60% of itself, and typically moves a centre by 0.1 eV, or by 0.3 for an early metal's d and 0.7 for a metal's p."}, "notes": ["Our DFT code projects the states on free atoms' orbitals, made orthogonal by Löwdin's method, and our own script averages over energy, so counts and shares are approximate.", "A shell's centre is the mean energy of the middle 80% of its filled states, over all its element's atoms, and its marks are the means around their 10% and 90% points. Its count includes its share of the bonds, so a formally empty shell has one too.", "Energies are from the Fermi level, and states are counted down to −12 eV. A shell may have gaps between its marks, so its centre is a mean and needn't be a level. Weight in a distant band can pull a mark far out, and the centre too.", "Densities of states are of both spins, and are converged to about 5%, except beside narrow peaks and in dips. Those at the Fermi level are averaged over about 0.1 eV, so beside a steep edge they take in its tail.", "The empty d shell of Sr is projected on for the shares, and not for the counts.", "The d shell of Sr is wide enough to take in part of the neighbours' states, so its weight at the Fermi level can be too high."], "caution": "Some of these results are doubtful; see the notes after them.", "structure": {"origin_choice": 2, "cell": {"a": 4.28, "c": 7.748}, "sites": [["Li", "2a", 0.75, 0.25, 0], ["Sr", "2c", 0.25, 0.25, 0.3326], ["Pd", "2c", 0.25, 0.25, 0.7749]], "relaxed_in": "r²SCAN", "starting_structure": "a calculated one from the Open Quantum Materials Database"}, "values": {"filled_shells": {"Pd 4d": {"electrons_per_atom": 9.8, "centre_eV": -2.58, "lower_mark_eV": -2.9, "upper_mark_eV": -2.2}}, "states_at_the_fermi_level_per_eV_per_atom": 0.39, "mean_states_per_eV_per_atom_in_ranges_from_the_fermi_level": {"−1.5 to 0 eV": 0.22, "−0.3 to 0 eV": 0.48, "0 to 0.3 eV": 0.34, "0 to 1.5 eV": 0.49}, "shares_at_the_fermi_level_percent": {"Sr 4d": 50, "Pd 4d": 6, "the rest": 44}, "states_at_the_fermi_level_per_eV_per_atom_of_its_element": {"Sr 4d": 0.58, "Pd 4d": 0.067}}, "ground_state": {"method": "r²SCAN", "program": "our DFT code", "energy_above_hull_meV_per_atom": 0, "magnetic_order": "none"}, "notes_on_the_results": {"notes": ["Within 1.5 eV of the Fermi level the density of states, per eV and atom and averaged over about 0.1 eV, is highest (0.83) at +1.35 eV. Within 1.5 eV of the Fermi level it is lowest (0.023) at −1.35 eV.", "The rest of the states lies in shells that aren't named, such as most elements' outer s, or in no orbital, as between the atoms. At the Fermi level it is so large that the named shells are a poor description. Most metals' empty p shells aren't projected on, so their neighbours' counts and shares take in part of that weight."]}, "run_times": {"this_property": ["Our DFT code, r²SCAN single point with density of states, 2 runs (6 atoms, 320 k-points, 2,025-point k-mesh for the density of states): 14 s each on 4 vCPUs (AMD EPYC).", "Of these, the runs added for the analysis of the shells (methods run: r²SCAN) used 56 vCPU-seconds.", "Of these, the runs added for the analysis of the Fermi level (methods run: r²SCAN) used 56 vCPU-seconds.", "A calculation may also rest on runs that weren't added for it."]}}